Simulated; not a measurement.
{"formula": "Y6Ir2Te3Se", "space_group": "C2/m", "property": "band gap", "method": {"name": "HSE06, without phonons or spin–orbit coupling, but for the values that name the coupling", "program": "dft", "known_error": "In our tests HSE06 closed several narrow gaps, of up to 0.3 eV, and an optical one of 0.75 eV. A zero can also be false where the real crystal has a lower symmetry."}, "notes": ["The calculation keeps the crystal's symmetry, so it could miss a gap that needs orbitals or charges to order, or atoms to pair."], "structure": {"cell": {"a": 18.706, "b": 4.143, "c": 8.604, "beta": 106.21}, "sites": [["Y", "4i", 0.1683, 0, 0.6319], ["Y", "4i", 0.1746, 0, 0.0674], ["Y", "4i", 0.4816, 0, 0.252], ["Ir", "4i", 0.3306, 0, 0.1547], ["Te", "2a", 0, 0, 0], ["Te", "4i", 0.3409, 0, 0.6535], ["Se", "2c", 0, 0, 0.5]], "relaxed_in": "r²SCAN+rVV10", "starting_structure": "a calculated one from the Alexandria database"}, "values": {"band_gap_eV": 0.0, "band_gap_with_spin_orbit_eV": 0.0}, "ground_state": {"method": "r²SCAN+rVV10", "program": "dft", "energy_above_hull_meV_per_atom": 21, "band_gap_eV": 0.0, "band_gap_with_spin_orbit_eV": 0.0, "magnetic_order": "none"}, "notes_on_the_results": {"notes": ["When HSE06 is made self-consistent with spin–orbit coupling, there is still no gap.", "The remaining notes are on the crystal's structure and ground state.", "Spin–orbit coupling takes the ground state's density of states at the Fermi level from 0.33 to 0.26 per eV per atom."]}, "run_times": {"this_property": ["HSE06 single point with band energies (12 atoms, 80 k-points, bands at 13 k-points): 43 s on 32 vCPUs (AMD EPYC).", "HSE06 single point (12 atoms, 80 k-points): 39 s on 32 vCPUs (AMD EPYC).", "r²SCAN+SOC single point with band energies (12 atoms, 96 k-points, with a search for the band edges over many further k-points): 44 s on 16 vCPUs (AMD EPYC).", "HSE06+SOC single point with band energies (12 atoms, 80 k-points, bands at 3 k-points): 11 min on 16 vCPUs (Intel Xeon).", "r²SCAN single point (12 atoms, 36 k-points): 10 s on 4 vCPUs (AMD EPYC).", "r²SCAN single point (12 atoms, 288 k-points): 15 s on 16 vCPUs (AMD EPYC).", "r²SCAN single point with band energies (12 atoms, 160 k-points, bands at 225 k-points): 22 s on 16 vCPUs (AMD EPYC).", "Together these used 4.0 vCPU-hours."]}}